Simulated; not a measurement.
{"formula": "Cs4MnAs2S8", "space_group": "P-1", "property": "altermagnetism and spin splitting", "method": {"name": "r²SCAN+rVV10", "program": "dft", "known_error": "Its classing of a given order agreed with a second analysis for all 137 antiferromagnets in our tests, so it is as sure as the calculated order and structure."}, "notes": ["The remaining notes are on the crystal's structure and ground state.", "Without a U, the gap in r²SCAN+rVV10 of a compound with moments on an open d shell can be several times too narrow.", "r²SCAN+rVV10 can choose the wrong magnetic order, or give one to a crystal that really has none."], "values": {"is_altermagnet": false, "largest_spin_moment_within_a_sphere_μB": 4.38}, "structure": {"cell": {"a": 9.325, "b": 9.421, "c": 11.258, "alpha": 105.17, "beta": 103.27, "gamma": 92.14}, "sites": [["Cs", "2i", 0.0751, 0.4784, 0.2505], ["Cs", "2i", 0.2432, 0.0258, 0.0488], ["Cs", "2i", 0.3826, 0.3158, 0.8775], ["Cs", "2i", 0.401, 0.2596, 0.4886], ["Mn", "2i", 0.1493, 0.8637, 0.5718], ["As", "2i", 0.0461, 0.8886, 0.2741], ["As", "2i", 0.3607, 0.6929, 0.756], ["S", "2i", 0.0074, 0.2561, 0.9143], ["S", "2i", 0.0198, 0.1163, 0.273], ["S", "2i", 0.0961, 0.1649, 0.6098], ["S", "2i", 0.1963, 0.5947, 0.577], ["S", "2i", 0.2655, 0.8683, 0.3837], ["S", "2i", 0.2775, 0.6729, 0.9135], ["S", "2i", 0.3931, 0.9236, 0.7494], ["S", "2i", 0.4345, 0.4097, 0.2363]], "relaxed_in": "r²SCAN+rVV10", "starting_structure": "a measured one from the Crystallography Open Database"}, "ground_state": {"method": "r²SCAN+rVV10", "program": "dft", "energy_above_hull_meV_per_atom": 5, "magnetic_order": "antiferromagnetic"}, "notes_on_the_results": {"notes": ["In the calculated order, spins are opposed in all of the Mn–Mn pairs at 4.19 Å. The real crystal's pattern can be another.", "It isn't an altermagnet, since a translation takes one spin's atoms to the other's, which makes the two spins' bands the same at every k-point. None of the orders that were searched is one."]}}